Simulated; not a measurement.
{"formula": "Mg2AuGa", "space_group": "P2_1/m", "property": "relaxed structure and formation energy", "method": {"name": "r²SCAN", "program": "our DFT code", "known_error": "On alloys and other crystals with few anions or none in our tests, it missed measured formation enthalpies by 0.05 eV per atom and volumes by 1.5% on average. Its competing phases and elements may have used one too. Put on one zero, their energies agreed within 0.13 meV per atom in nine of ten, but about one magnetic run in fifty ended in another state."}, "notes": ["A learned potential took the relaxation's first steps, and DFT finished it. No distortion of lower symmetry was looked for, except any that an order of spins or orbitals brings, so the crystal may be unstable against one.", "The values with spin–orbit coupling rest on a further run, with no atom moved. All the others leave it out. In our tests on six compounds, our DFT code and VASP differed by 0.01 eV per atom on average in the coupling's effect on the formation energy.", "The hull is built from a list of measured and predicted phases of these elements, in the same method. Most of those were relaxed by a learned potential and then loosely by DFT, which in a few left the potential's cell as it was.", "In our tests the cohesive energies of 22 transition metals missed by 0.4 eV per atom on average, and a compound carries its elements' errors in proportion.", "The states at the Fermi level are averaged over about 0.1 eV.", "A label such as Mg1 counts that element's sites, in the structure's order.", "The formation energy is relative to hcp Mg, fcc Au and α-Ga.", "Our list of phases has no other structure of this formula, so none was compared."], "values": {"formation_energy_eV_per_atom": -0.4, "energy_above_hull_meV_per_atom": 6, "cohesive_energy_eV_per_atom": 2.82, "band_gap_eV": 0.0, "states_at_fermi_level_per_eV_per_atom": 0.34, "unenhanced_sommerfeld_coefficient_mJ_per_K2_per_mol_of_atoms": 0.79, "density_g_per_cm3": 7.06, "volume_Å3_per_atom": 18.55, "magnetic_order": "none", "formation_energy_with_spin_orbit_eV_per_atom": -0.414, "band_gap_with_spin_orbit_eV": 0.0, "states_at_fermi_level_with_spin_orbit_per_eV_per_atom": 0.34, "dimensions_of_bonding": 3, "is_polar": false, "nearest_neighbours_Å": {"Au–Ga": 2.66, "Mg–Au": 2.74}, "neighbours": {"Mg1": "4 Au (1 at 2.74, 2 at 2.84 and 1 at 2.89 Å), 3 Ga (2 at 2.82 and 1 at 3.01 Å) and 6 Mg at 3.11 to 3.38 Å", "Mg2": "3 Au (1 at 2.84 and 2 at 2.92 Å), 4 Ga (1 at 2.86 and 3 at 2.93 Å) and 6 Mg at 3.18 to 3.56 Å", "Au": "3 Ga (2 at 2.66 and 1 at 2.94 Å) and 7 Mg at 2.74 to 2.92 Å", "Ga": "3 Au (2 at 2.66 and 1 at 2.94 Å) and 7 Mg at 2.82 to 3.01 Å"}, "shortest_distances_of_other_pairs_Å": {"Au–Au": 3.89}, "lowest_mixture_of_other_formulas": [{"formula": "Mg5Au3", "space_group": "I4/mcm", "share_of_atoms": 0.571, "formation_energy_eV_per_atom": -0.542, "structure_is_from": "Alexandria"}, {"formula": "MgGa2", "space_group": "P6_3/mmc", "share_of_atoms": 0.321, "formation_energy_eV_per_atom": -0.149, "structure_is_from": "the Materials Project"}, {"formula": "MgAuGa", "space_group": "P-62m", "share_of_atoms": 0.107, "formation_energy_eV_per_atom": -0.447, "structure_is_from": "the Materials Project"}], "energy_above_that_mixture_meV_per_atom": 6}, "structure": {"cell": {"a": 5.455, "b": 4.368, "c": 6.528, "beta": 107.41}, "sites": [["Mg", "2e", 0.1543, 0.25, 0.4217], ["Mg", "2e", 0.2129, 0.25, 0.9214], ["Au", "2e", 0.6275, 0.25, 0.3071], ["Ga", "2e", 0.6641, 0.25, 0.7661]], "relaxed_in": "r²SCAN", "before_relaxation": {"source": "a calculated one from the Alexandria database", "space_group": "P2_1/m", "cell": {"a": 5.503, "b": 4.453, "c": 6.404, "beta": 105.77}, "sites": [["Mg", "2e", 0.1623, 0.25, 0.4245], ["Mg", "2e", 0.1981, 0.25, 0.9223], ["Au", "2e", 0.6366, 0.25, 0.2961], ["Ga", "2e", 0.6595, 0.25, 0.7746]]}}, "notes_on_the_results": {"notes": ["The relaxed crystal is itself among the listed phases, one from Alexandria.", "No lower state came from starting with parallel or opposed spins."]}, "run_times": {"relaxation_and_ground_state": ["The learned potential PET-MAD, first guess at the structure, which DFT may not use (8 atoms): 18 s on 4 vCPUs (AMD EPYC).", "Our DFT code, r²SCAN single point, 6 runs (8 atoms): from 12 s (240 k-points, light settings) to 35 s (240 k-points, spin-polarised, light settings) on 4 vCPUs (AMD EPYC), summing to 2.2 min.", "Our DFT code, r²SCAN single point, 5 runs: from 9 s (8 atoms, 588 k-points) to 20 s (16 atoms, 120 k-points, spin-polarised, light settings) on 16 vCPUs (AMD EPYC), summing to 71 s.", "Our DFT code, r²SCAN relaxation, 2 runs (8 atoms): 13 s (270 k-points, 6 steps) and 24 s (588 k-points, 5 steps) on 16 vCPUs (AMD EPYC).", "Our DFT code, r²SCAN single point with band energies (8 atoms, 300 k-points, bands at 420 k-points): 15 s on 16 vCPUs (AMD EPYC).", "Our DFT code, r²SCAN single point with density of states (8 atoms, 150 k-points, 1,200-point k-mesh for the density of states): 7 s on 16 vCPUs (AMD EPYC).", "Our DFT code, r²SCAN+SOC single point with density of states (8 atoms, 150 k-points, 1,200-point k-mesh for the density of states): 42 s on 16 vCPUs (AMD EPYC).", "Together these used 56 vCPU-minutes."]}}